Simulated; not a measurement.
{"property": "hyperfine couplings of a paramagnetic defect, as ESR and ENDOR would see them", "host": "α-quartz SiO₂", "formula": "SiO2", "defect": "C on a site of O next to an interstitial Na", "symbol": "C_O–Na_i", "charge": 0, "spin_S": "1/2", "method": "Every coupling is calculated by DFT, and not measured, in the plane-wave PAW program VASP 6.6.1 (a patched build), with the tensors as in Szász, Hornos, Marsman and Gali (Phys. Rev. B 88, 075202). Each is under its method's name: the screened hybrid HSE06; DD-PBE0, an unscreened hybrid with a share of 1/ε∞ = 0.417 of exact exchange (with ε∞ from r²SCAN in our DFT code); the meta-GGA r²SCAN; or the GGA PBEsol. With less exact exchange a trapped carrier tends to spread further. The cell has 144 sites, on r²SCAN's lattice from our DFT code, with the Γ point alone, a cutoff of 400 eV and the PAW files C, Na_pv, O and Si_GW. The starting structure and the spin came from an earlier search over sites, shapes and spins, in r²SCAN and HSE06 in our DFT code. HSE06 relaxed it at that spin, aiming at forces under 0.05 eV/Å. Each method was then made self-consistent at that one structure and spin, from HSE06's orbitals. The contact term includes VASP's perturbative term for the core's polarisation at C and O, which VASP finds with a GGA's potential in every method. It leaves out the frozen core's polarisation at Na and Si. The calculation is scalar-relativistic, with no spin–orbit coupling, and so has no g shift and no orbital term. It has no vibrations either. Nuclear spins, moments and abundances are from EasySpin's table, after Stone (IAEA INDC(NDS)-0658 and 0650).", "lab_check": "For nuclei other than transition-metal guests' own, the method passed its check against 73 measured couplings of 45 centres: HSE06's median error in a coupling's size was 7%, with 65 within 30%. DD-PBE0's was 7%, r²SCAN's 10% and PBEsol's 19%. HSE06's median error in 16 measured quadrupole couplings' sizes was 8%, and 58 of 71 centres had the point group of their source's model. Signs weren't checked, and many of the measured values were read from abstracts or from others' tables. Another 8 measured centres have no finished calculation.", "known_error": "In tests in HSE06 on a few centres, the largest coupling of the atom with the most spin changed by up to 7% in a cell twice as large (5 centres, in SiC, AlN, Si₃N₄ and HfO₂), by up to 3% with a higher cutoff and finer grids (9 centres), and by under 1% when relaxed further (10). In the first two of those tests, weaker couplings changed by up to 11% and 6%. All of those were at the Γ point. For five more centres in smaller cells of InGaZnO₄, In₂O₃ and ZnO, three of them at a mean-value point, the higher cutoff and finer grids changed none by over 4%. In narrower gaps the spin reaches further, and the errors are larger: for Se⁺ in Si, in PBEsol, 512 sites on a mesh changed the nearest Si's coupling by about 20%, and a weaker one by over a factor of two. Each PAW file was tested on a few small radicals or free ions, against all-electron X2C in PySCF in the same functional, with the coupling's operator by our own code. Each isotope below has VASP's error in a for the worst test with s-like spin, and for the worst with pure p or d spin, whose a comes from polarisation alone, where there was such a test. Those errors are percentages of the all-electron HSE06 value, and a positive one lies on the side away from zero. With p or d spin, much of r²SCAN's and PBEsol's difference from HSE06 in a is this error in the core's treatment, so b and the atoms' spins compare the functionals more fairly. The field gradients weren't tested in that way. Quadrupole couplings of B, Zn, Ga, Ge and In may be somewhat off. Searching 61 defects again, with three times the random moves, found a lower state at 7 of their 183 stable charges (4%).", "definitions": "Couplings are for H = S·A·I, with the state's whole spin S, and include the sign of the isotope's magnetic moment. The isotropic part a is the contact term. The axial part b is half of the dipolar principal value of largest size, so an axial tensor has a + 2b along its axis and a − b across it. At g = 2, 28.0 MHz splits a line by 1 mT. Vzz is the electric field gradient's principal value of largest size, and η is |Vxx − Vyy|/|Vzz|. In the methods other than HSE06, b and Vzz are from the principal values whose axes lie nearest to HSE06's. An atom's spin is the net spin, in electrons, of all the space that is nearer to it than to any other atom, so a vacancy's is shared among its neighbours. The parts by angular momentum are those within its PAW sphere, which misses much of a diffuse orbital and can take in some of a neighbour's. Places are in Å from the defect's middle. They and the axes are in the Cartesian frame of the primitive cell below. A small v is a vacancy.", "structure_in_HSE06": {"in_words": "One Si lies between the sites, with 3 O at 1.60 to 1.65 Å and 1 C at 1.85 Å. One C lies 0.37 Å from a 2-fold site of O, with 3 Si at 1.82 to 1.85 Å. One Na lies between the sites, with 4 O at 2.07 to 2.34 Å. A 4-fold site of Si is empty, 1.40 Å from the Si, 3.24 Å from the C and 2.17 Å from the Na. A host's atom between the sites, with an empty site beside it, has sometimes just swung aside, with its bonds whole.", "atoms_as_element_x_y_z_spin": ["Si 0.33 -0.63 -0.22 0.01", "C -0.03 -1.94 -1.47 0.82", "Na -0.75 2.18 0.96 0.00", "O -0.09 -1.20 1.22 0.02", "O 1.85 -0.13 -0.21 0.02", "O -0.63 0.64 -0.64 0.00", "O 0.72 1.36 2.15 0.00", "Si 0.47 -3.63 -1.02 0.01", "Si -1.07 -1.55 -2.91 0.02", "O -2.64 3.32 1.35 0.00"]}, "spin_on_all_atoms_by_element": {"HSE06": {"C": 0.82, "Na": 0.0, "O": 0.13, "Si": 0.05}, "DD-PBE0": {"C": 0.84, "Na": 0.0, "O": 0.12, "Si": 0.04}, "r²SCAN": {"C": 0.81, "Na": 0.0, "O": 0.15, "Si": 0.04}, "PBEsol": {"C": 0.77, "Na": 0.0, "O": 0.18, "Si": 0.05}}, "isotopes": {"¹³C": {"I": "1/2", "γ/2π_MHz/T": 10.708, "natural_abundance_percent": 1.07, "tests_on_radicals": {"with s-like spin": {"all_electron_a_in_HSE06_MHz": 288, "VASP's_error_percent": {"HSE06": 1, "r²SCAN": 9, "PBEsol": 5}}, "with pure p spin": {"all_electron_a_in_HSE06_MHz": 83.2, "VASP's_error_percent": {"HSE06": 5, "r²SCAN": 40, "PBEsol": 19}}, "VASP's_error_in_b_in_HSE06_percent": 3}}, "²⁹Si": {"I": "1/2", "γ/2π_MHz/T": -8.465, "natural_abundance_percent": 4.6832, "tests_on_radicals": {"with s-like spin": {"all_electron_a_in_HSE06_MHz": -416, "VASP's_error_percent": {"HSE06": 1, "r²SCAN": -5, "PBEsol": 2}}, "with pure p spin": {"all_electron_a_in_HSE06_MHz": -145, "VASP's_error_percent": {"HSE06": 3, "r²SCAN": -15, "PBEsol": 8}}, "VASP's_error_in_b_in_HSE06_percent": -1}}, "²³Na": {"I": "3/2", "γ/2π_MHz/T": 11.269, "Q_barn": 0.104, "natural_abundance_percent": 100.0, "tests_on_radicals": {"with s-like spin": {"all_electron_a_in_HSE06_MHz": 877, "VASP's_error_percent": {"HSE06": -3, "r²SCAN": -13, "PBEsol": -3}}}}, "¹⁷O": {"I": "5/2", "γ/2π_MHz/T": -5.774, "Q_barn": -0.0256, "natural_abundance_percent": 0.038, "tests_on_radicals": {"with s-like spin": {"all_electron_a_in_HSE06_MHz": -275, "VASP's_error_percent": {"HSE06": 3, "r²SCAN": 15, "PBEsol": 6}}, "with pure p spin": {"all_electron_a_in_HSE06_MHz": -58.8, "VASP's_error_percent": {"HSE06": 5, "r²SCAN": 69, "PBEsol": 19}}, "VASP's_error_in_b_in_HSE06_percent": 2}}}, "about_the_shells": "No symmetry was imposed on the runs. The approximate point group has those of the crystal's operations that keep the nearby atoms within 0.07 Å (0.2 Å in a flexible network, if its bonds match), and the main spins and their couplings within 15%, in HSE06 or on a mesh if one was run. Spins and tensors are averaged over it, since the supercell and its k-point often have less symmetry than the defect. Where they split like nuclei by more than that, the group found is too low. A shell is the nuclei of one element that lie about as far from the defect's middle and whose principal values match within about 5% of the largest, by symmetry or by chance. Its values are their mean, and its place, neighbours and axis are those of one of them. Only the defect's own atoms, those with the most spin and the most strongly coupled are given, and none that lies nearly as close to the defect's image in the next cell. The values are for one frozen structure, whose spin can be gathered on fewer atoms than ESR finds. A real centre that hops or tunnels between like distortions shows their average, and one on another of the host's sites may differ.", "approximate_point_group": "C1", "shells": [{"nucleus": "¹³C", "count": 1, "role": "the defect's own and the one with the most spin in HSE06", "place_Å": "-0.03 -1.94 -1.47", "neighbours": "3 Si at 1.82 to 1.85 Å", "spin_on_each_atom": {"HSE06": 0.82, "DD-PBE0": 0.837, "r²SCAN": 0.814, "PBEsol": 0.771}, "spin_in_its_sphere_in_HSE06": {"s": 0.022, "p": 0.383}, "isotropic_a_MHz": {"HSE06": 63.0, "DD-PBE0": 70.3, "r²SCAN": 116, "PBEsol": 51.3}, "core's_part_of_a_in_HSE06_MHz": -78.0, "axial_b_MHz": {"HSE06": 68.7, "DD-PBE0": 69.1, "r²SCAN": 69.4, "PBEsol": 64.6}, "principal_values_in_HSE06_MHz": [200, -5.82, -5.63], "axis_of_b_in_HSE06": "0.84 0.18 -0.52"}, {"nucleus": "²⁹Si", "count": 1, "role": "the defect's own", "place_Å": "0.33 -0.63 -0.22", "from_the_nearest_atom_with_the_most_spin_Å": 1.85, "neighbours": "3 O at 1.60 to 1.65 Å and 1 C at 1.85 Å", "spin_on_each_atom": {"HSE06": 0.015, "DD-PBE0": 0.014, "r²SCAN": 0.011, "PBEsol": 0.015}, "spin_in_its_sphere_in_HSE06": {"s": -0.005, "p": -0.005, "d": 0.007}, "isotropic_a_MHz": {"HSE06": 42.6, "DD-PBE0": 46.0, "r²SCAN": 43.9, "PBEsol": 37.6}, "axial_b_MHz": {"HSE06": -1.3, "DD-PBE0": -1.35, "r²SCAN": -1.29, "PBEsol": -1.2}, "principal_values_in_HSE06_MHz": [44.7, 43.0, 40.0], "axis_of_b_in_HSE06": "0.88 0.37 -0.28"}, {"nucleus": "²³Na", "count": 1, "role": "the defect's own", "place_Å": "-0.75 2.18 0.96", "from_the_nearest_atom_with_the_most_spin_Å": 4.84, "neighbours": "4 O at 2.07 to 2.34 Å", "spin_on_each_atom": {"HSE06": 0.0, "DD-PBE0": 0.0, "r²SCAN": 0.0, "PBEsol": 0.0}, "isotropic_a_MHz": {"HSE06": -0.16, "DD-PBE0": -0.16, "r²SCAN": -0.19, "PBEsol": -0.2}, "axial_b_MHz": {"HSE06": 0.16, "DD-PBE0": 0.16, "r²SCAN": 0.15, "PBEsol": 0.15}, "principal_values_in_HSE06_MHz": [-0.35, -0.3, 0.15], "axis_of_b_in_HSE06": "-0.16 0.87 0.46", "quadrupole_coupling_eQVzz/h_MHz": {"HSE06": -7.16, "DD-PBE0": -7.17, "r²SCAN": -6.95, "PBEsol": -6.72}, "η_in_HSE06": 0.71}, {"nucleus": "²⁹Si", "count": 1, "place_Å": "0.47 -3.63 -1.02", "from_the_nearest_atom_with_the_most_spin_Å": 1.82, "neighbours": "3 O at 1.61 to 1.62 Å and 1 C at 1.82 Å", "spin_on_each_atom": {"HSE06": 0.014, "DD-PBE0": 0.013, "r²SCAN": 0.011, "PBEsol": 0.015}, "spin_in_its_sphere_in_HSE06": {"s": -0.005, "p": -0.005, "d": 0.007}, "isotropic_a_MHz": {"HSE06": 45.1, "DD-PBE0": 48.8, "r²SCAN": 46.8, "PBEsol": 39.7}, "axial_b_MHz": {"HSE06": -1.24, "DD-PBE0": -1.29, "r²SCAN": -1.25, "PBEsol": -1.18}, "principal_values_in_HSE06_MHz": [47.0, 45.7, 42.6], "axis_of_b_in_HSE06": "0.90 0.01 -0.44"}, {"nucleus": "²⁹Si", "count": 1, "place_Å": "-1.07 -1.55 -2.91", "from_the_nearest_atom_with_the_most_spin_Å": 1.82, "neighbours": "3 O at 1.61 to 1.64 Å and 1 C at 1.82 Å", "spin_on_each_atom": {"HSE06": 0.017, "DD-PBE0": 0.016, "r²SCAN": 0.013, "PBEsol": 0.018}, "spin_in_its_sphere_in_HSE06": {"s": -0.005, "p": -0.004, "d": 0.007}, "isotropic_a_MHz": {"HSE06": 43.4, "DD-PBE0": 47.1, "r²SCAN": 45.2, "PBEsol": 38.2}, "axial_b_MHz": {"HSE06": -1.53, "DD-PBE0": -1.59, "r²SCAN": -1.54, "PBEsol": -1.43}, "principal_values_in_HSE06_MHz": [45.6, 44.3, 40.4], "axis_of_b_in_HSE06": "0.70 0.29 -0.66"}, {"nucleus": "¹⁷O", "count": 1, "place_Å": "-0.14 -0.95 -4.09", "from_the_nearest_atom_with_the_most_spin_Å": 2.8, "neighbours": "2 Si at 1.61 to 1.62 Å", "spin_on_each_atom": {"HSE06": 0.022, "DD-PBE0": 0.02, "r²SCAN": 0.026, "PBEsol": 0.029}, "spin_in_its_sphere_in_HSE06": {"s": 0.001, "p": 0.017}, "isotropic_a_MHz": {"HSE06": -9.93, "DD-PBE0": -10.4, "r²SCAN": -11.4, "PBEsol": -8.96}, "core's_part_of_a_in_HSE06_MHz": 2.75, "axial_b_MHz": {"HSE06": -3.76, "DD-PBE0": -3.38, "r²SCAN": -4.39, "PBEsol": -4.72}, "principal_values_in_HSE06_MHz": [-17.4, -6.2, -6.14], "axis_of_b_in_HSE06": "0.49 -0.27 0.83", "quadrupole_coupling_eQVzz/h_MHz": {"HSE06": -5.22, "DD-PBE0": -5.33, "r²SCAN": -4.96, "PBEsol": -4.9}, "η_in_HSE06": 0.21}, {"nucleus": "¹⁷O", "count": 1, "place_Å": "-0.58 -4.18 0.09", "from_the_nearest_atom_with_the_most_spin_Å": 2.79, "neighbours": "2 Si at 1.61 to 1.62 Å", "spin_on_each_atom": {"HSE06": 0.027, "DD-PBE0": 0.025, "r²SCAN": 0.031, "PBEsol": 0.035}, "spin_in_its_sphere_in_HSE06": {"s": 0.001, "p": 0.022}, "isotropic_a_MHz": {"HSE06": -4.06, "DD-PBE0": -5.11, "r²SCAN": -5.05, "PBEsol": -2.39}, "core's_part_of_a_in_HSE06_MHz": 3.87, "axial_b_MHz": {"HSE06": -4.94, "DD-PBE0": -4.54, "r²SCAN": -5.6, "PBEsol": -5.89}, "principal_values_in_HSE06_MHz": [-13.9, 0.91, 0.86], "axis_of_b_in_HSE06": "-0.10 0.89 -0.45", "quadrupole_coupling_eQVzz/h_MHz": {"HSE06": -5.26, "DD-PBE0": -5.37, "r²SCAN": -5.0, "PBEsol": -4.93}, "η_in_HSE06": 0.26}, {"nucleus": "¹⁷O", "count": 1, "place_Å": "-0.09 -1.20 1.22", "from_the_nearest_atom_with_the_most_spin_Å": 2.79, "neighbours": "2 Si at 1.60 Å", "spin_on_each_atom": {"HSE06": 0.018, "DD-PBE0": 0.016, "r²SCAN": 0.02, "PBEsol": 0.024}, "spin_in_its_sphere_in_HSE06": {"s": 0.001, "p": 0.014}, "isotropic_a_MHz": {"HSE06": -4.5, "DD-PBE0": -4.95, "r²SCAN": -5.09, "PBEsol": -3.62}, "core's_part_of_a_in_HSE06_MHz": 2.34, "axial_b_MHz": {"HSE06": -3.2, "DD-PBE0": -2.89, "r²SCAN": -3.78, "PBEsol": -4.01}, "principal_values_in_HSE06_MHz": [-10.9, -1.38, -1.24], "axis_of_b_in_HSE06": "0.45 0.44 0.78", "quadrupole_coupling_eQVzz/h_MHz": {"HSE06": -5.77, "DD-PBE0": -5.88, "r²SCAN": -5.51, "PBEsol": -5.41}, "η_in_HSE06": 0.23}], "agreement_between_methods": {"about": "Each is against HSE06. The overlap is 1 − Σ|s − s′|/Σ(|s| + |s′|) over all atoms, and is 1 where their spins are the same. The counts and the mean are over the shells above that have a principal value of 5 MHz or more in HSE06, and the mean is of the changes' sizes, in the principal value whose axis lies nearest to that of HSE06's largest.", "DD-PBE0": {"overlap_of_the_atoms'_spins": 0.98, "shells_with_the_same_sign_of_a": "7 of 7", "same_strongest_shell": true, "mean_change_in_the_largest_principal_value_percent": 5}, "r²SCAN": {"overlap_of_the_atoms'_spins": 0.98, "shells_with_the_same_sign_of_a": "7 of 7", "same_strongest_shell": true, "mean_change_in_the_largest_principal_value_percent": 12}, "PBEsol": {"overlap_of_the_atoms'_spins": 0.95, "shells_with_the_same_sign_of_a": "7 of 7", "same_strongest_shell": true, "mean_change_in_the_largest_principal_value_percent": 9}}, "host_crystal": {"space_group": "P3_221", "primitive_cell_Å": ["4.9192 0.0000 0.0000", "-2.4596 4.2602 0.0000", "0.0000 0.0000 5.4160"], "supercell_matrix": [[-2, 1, 0], [-2, -3, 0], [2, 1, 2]], "nearest_image_Å": 13}, "run_times": ["a rough start in PBEsol or PBEsol+U, an HSE06 relaxation, and the couplings in HSE06 and then in the three other methods, in VASP (145 atoms): 3,315 s on 16 vCPUs (Intel Xeon)."]}